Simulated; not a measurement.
{"formula": "BaNi2In", "space_group": "Pmma", "property": "optical response and colour of a metal", "method": {"name": "r²SCAN", "program": "dft", "known_error": "In our tests on 21 metals, its reflectance near 633 nm missed the measured one by 4 percentage points in the median, but by 19 to 28 in copper, TiN and AuAl₂, and in an earlier test by 38 in VN."}, "notes": ["The spectrum is that of independent particles, without local fields or spin–orbit coupling. The free electrons' damping isn't calculated, but taken as 0.1 eV. The transitions between bands are smeared by 0.1 eV, and their lifetimes, which would smooth peaks and dips, are left out.", "A reflectance is a flat surface's at normal incidence, and the colour is that of its mirror reflection in daylight. They and ε are means over polarisations. The film is free-standing and has that mean ε, and the sunlight is AM1.5G. The sphere is far smaller than the wavelength, and a value for a range is a mean over photon energy.", "The lowest plasmon is taken as the first energy at which ε₁ rises through zero with an ε₂ under 2, or under 5 if that zero is sharp. The strongest peak of energy loss can lie far higher. Over 8 eV ε₁ often grazes zero, so the plasmon can be many eV wide, and another zero could have counted. Its energy hasn't been tested against measurement."], "values": {"unscreened_plasma_energy_of_free_electrons_eV": 3.72, "least_unscreened_plasma_energy_over_polarisations_eV": 3.44, "polarisation_of_plasmon_and_onset": "along a", "lowest_plasmon_eV": 10.69, "interband_onset_eV": null, "reflectance_percent": {"450 nm": 52, "550 nm": 53, "633 nm": 53, "650 nm": 53}, "permittivity_at_633_nm": {"ε1": -1.9, "ε2": 14}, "interband_ε2": {"0.5 eV": 55, "0.75 eV": 43, "1 eV": 27, "1.25 eV": 20, "1.5 eV": 17, "2 eV": 14, "3 eV": 8.7, "5 eV": 4.1}, "plasmonic_quality_−ε1/ε2_at_633_nm": 0.13, "colour_CIELAB": {"L*": 78, "a*": 0, "b*": 1, "C*": 1}, "sunlight_absorbed_by_an_opaque_piece_percent": 42, "daylight_through_a_10_nm_film_percent": 31, "width_of_hyperbolic_range_eV": 0.0, "absorption_of_a_small_sphere_in_water_um2_per_um3": {"400 to 700 nm": 23, "700 to 1350 nm": 7.0}, "mean_interband_ε2_from_800_to_2500_nm": 30}, "structure": {"cell": {"a": 5.501, "b": 4.074, "c": 7.867}, "sites": [["Ba", "2e", 0.25, 0, 0.3093], ["Ni", "2b", 0, 0.5, 0], ["Ni", "2e", 0.25, 0, 0.9366], ["In", "2f", 0.25, 0.5, 0.722]], "relaxed_in": "r²SCAN", "starting_structure": "a calculated one from the Open Quantum Materials Database"}, "ground_state": {"method": "r²SCAN", "program": "dft", "energy_above_hull_meV_per_atom": 137, "magnetic_order": "none"}, "notes_on_the_results": {"notes": ["The free electrons' plasma energy is 3.72 eV (4.2 along a, 3.4 along b and 3.5 along c). The plasmon is given for light polarised along a, where the crystal conducts best. That polarisation's ε₁ first rises through zero at 3.78 eV, but with an ε₂ of 5.5 that is too damped to count as a plasmon. The lowest zero that is sharp, or has little loss, is the plasmon at 10.69 eV.", "For light polarised along a, the ε₂ of the transitions between bands is already over 1 at 0.3 eV, the lowest energy that is looked at, so no onset is given. A clear window, in which it stays under 1 just above the plasmon, is looked for only where the plasmon lies under 5 eV.", "At 633 nm, by axis, ε is −5.7 + 13i along a, −4.9 + 14i along b and 4.9 + 15i along c. Depending on the polarisation, it reflects 57% along a, 56% along b and 45% along c, a contrast of 12 points.", "The absorption of a small sphere of it in water has no strong, clear peak between 0.5 and 5 eV, but rises to 107 μm² per μm³ by 5 eV. The sphere's plasmon needs ε₁ near −3.5 and a small ε₂.", "From 5.45 eV to 6.68 eV, ε₁ is negative for one polarisation and positive for another, and that is the widest of several such stretches. But to count as hyperbolic it has to be larger in size than ε₂ in both, and no such range is 0.05 eV wide. Within that stretch it comes nearest at 6.04 eV, where ε is 0.48 + 3.9i along a, 0.18 + 3.1i along b and −1.9 + 3.9i along c."]}, "run_times": {"this_property": ["r²SCAN single point with independent-particle optics (8 atoms, 336 k-points, 168-point k-mesh for the optics, 142 bands, k·p interpolation between the k-points): 2.4 min on 4 vCPUs (Intel Xeon)."]}}